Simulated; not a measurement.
{"formula": "V5Mn6Al", "space_group": "Immm", "property": "magnetic moments under pressure", "method": {"name": "r²SCAN, from cells of slightly less and more volume with the shape and atoms relaxed, at 0 K", "program": "dft", "known_error": "In our tests of r²SCAN on three strongly magnetic metals, the net moment's fall with pressure was within 12% of the measured one in two of them, but three times too small in YFe₂, and in 29 crystals whose d ln m/d ln V was 1 or more, another meta-GGA found no magnetic order in half, and typically differed by a factor of two in the rest."}, "notes": ["r²SCAN can give V, Cr or Mn moments that are too large, or that the real metal lacks, and may then make it far too soft. In one test, on ten metals in which a third or more of the atoms were of those elements and had at least 1 μB, three bulk moduli were 24 to 43% below the measured ones, and the rest within 18%.", "The remaining notes are on the crystal's structure and ground state.", "r²SCAN can give a metal moments that are too large, or that the real one lacks, and can choose the wrong order.", "r²SCAN's large moments on V made several metals' volumes over 5% too large in our tests."], "values": {"log_moment_slope_with_log_volume": 1.76, "hydrostatic_bulk_modulus_GPa": 90.2}, "structure": {"cell": {"a": 4.221, "b": 5.979, "c": 12.67}, "sites": [["V", "2a", 0, 0, 0], ["V", "4i", 0, 0, 0.339], ["V", "4j", 0.5, 0, 0.1681], ["Mn", "4h", 0, 0.2571, 0.5], ["Mn", "8l", 0, 0.2476, 0.1683], ["Al", "2d", 0.5, 0, 0.5]], "relaxed_in": "r²SCAN", "starting_structure": "a calculated one from the Alexandria database"}, "ground_state": {"method": "r²SCAN", "program": "dft", "energy_above_hull_meV_per_atom": 0, "magnetic_order": "ferrimagnetic"}, "notes_on_the_results": {"notes": ["With 2% less and more volume (steps of 0.02 in ln V), and the shape and atoms relaxed, in the same magnetic order, the pressure changes by +1.90 and −1.71 GPa, which is a bulk modulus of 90.2 GPa. Each 1% of volume changes a by 0.34%, b by 0.32% and c by 0.34%.", "The integral of the spin density's size, which is 2.48 μB per atom, changes by −3.60% when squeezed and by +3.43% when stretched, so d ln m/d ln V is 1.76. The net moment changes by −0.087 and +0.113 μB per formula unit."]}, "run_times": {"this_property": ["r²SCAN relaxation in a fixed cell, 6 runs (12 atoms, 540 k-points, spin-polarised): from 28 s (2 steps) to 61 s (3 steps) on 16 vCPUs (Intel Xeon), summing to 3.8 min."]}}